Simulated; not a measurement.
{"formula": "La5SiTe4", "space_group": "I4/m", "property": "Bader charges", "method": {"name": "r²SCAN+rVV10, with Bader's analysis of the density", "program": "our DFT code", "known_error": "In our tests on over 100 crystals, our DFT code's and VASP's mean charges of an element differed by 0.01 e in the median, and by about 0.3 e at most, in perchlorates, where our DFT code's match a calculation with all the electrons."}, "notes": ["A Bader charge is not an oxidation state: in a salt it's usually smaller, and in an alloy it also counts how the atoms share the space.", "Our own script averages the atoms' charges, and gives any maximum of the density on a bond between two like atoms of a non-metal or metalloid to those atoms.", "Electrons between the atoms, as in an electride, count as an atom's unless the density has a maximum there.", "The values leave out spin–orbit coupling."], "values": {"mean_charges_e": {"La": 1.52, "Si": -1.99, "Te": -1.41}, "mean_basin_volumes_Å3": {"La": 24.6, "Si": 38.5, "Te": 42.5}}, "structure": {"cell": {"a": 10.171, "c": 6.416}, "sites": [["La", "2a", 0, 0, 0], ["La", "8h", 0.2199, 0.4039, 0], ["Si", "2b", 0, 0, 0.5], ["Te", "8h", 0.0937, 0.6961, 0]], "relaxed_in": "r²SCAN+rVV10", "starting_structure": "a calculated one from the Alexandria database"}, "ground_state": {"method": "r²SCAN+rVV10", "program": "our DFT code", "energy_above_hull_meV_per_atom": 9, "magnetic_order": "none"}, "run_times": {"this_property": ["Our DFT code, r²SCAN+rVV10 single point with Bader charges (10 atoms, 256 k-points): 19 s on 16 vCPUs (AMD EPYC)."]}}